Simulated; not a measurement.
{"formula": "InSb", "space_group": "F-43m", "property": "the elastic constants, and the bulk, shear and Young's moduli", "method": {"name": "small strains, starting from the crystal as relaxed in rVV10", "program": "VASP 6.6.1", "run_in": "rVV10", "as_run": ["VASP strained the relaxed crystal, in rVV10."], "in_general": "The cell is strained slightly along each independent direction, its atoms are relaxed, and the elastic constants are read from the stresses, in the ground state's own method and magnetic order. The moduli are Hill's means for a dense polycrystal at 0 K. They say how a perfect crystal gives at first, and nothing of when it yields or breaks. Our DFT code, VASP or ABINIT gives the forces and stresses, and our own scripts fit the constants to them. Outside our DFT code they also relax the atoms, and they correct VASP's stress for its cutoff."}, "notes": ["VASP strained the relaxed crystal, in rVV10."], "structure": {"cell": {"a": 6.659}, "sites": [["In", "4a", 0, 0, 0], ["Sb", "4c", 0.25, 0.25, 0.25]], "relaxed_in": "rVV10", "starting_structure": "a measured one from the Crystallography Open Database"}, "values": {"bulk_modulus_in_GPa": 37, "shear_modulus_in_GPa": 18, "Young's_modulus_in_GPa": 46}, "notes_on_the_results": {"notes": ["Elastic constants in GPa (atoms relaxed under strains of about 2%): C₁₁ = 52.5, C₁₂ = 29.2, C₄₄ = 24.0.", "A polycrystal, by Hill's mean: bulk modulus 37.0 GPa, shear modulus 18.0 GPa, Young's modulus 46.4 GPa, Poisson's ratio 0.29."]}, "run_times": {"this_calculation": ["The learned potential PET-OMat, finite-difference Hessian to precondition DFT's relaxation, 2 runs (2 atoms): 10 s each on 4 vCPUs (AMD EPYC).", "VASP, rVV10 relaxation in a fixed cell for the elastic constants, 2 runs (2 atoms, 17×17×17 k-mesh, 3 steps): 4.7 to 5.0 min each on 16 vCPUs (AMD EPYC).", "Together these used 2.6 vCPU-hours."]}}